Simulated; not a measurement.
{"formula": "Ba2YbSbO6", "space_group": "Fm-3m", "property": "surface energy and band edges", "of": {"face": "(1 0 0)", "terminations": ["YbSbO4, with O at 1.99 Å beneath it as cut", "O, with 2 Ba at 0.10 Å beneath it as cut"]}, "method": {"name": "r²SCAN on a slab", "program": "dft", "known_error": "We haven't tested such a face's values against measurement."}, "notes": ["The slab was started in the crystal's magnetic order, and no other was tried at the face.", "Its f electrons can settle in other orbitals than the crystal's, which isn't checked directly. In our tests that moved a metal's surface energy by about 0.1 J/m², and made an oxide's far too high.", "The moments are sizes, for each element's outermost atoms, however deep those lie. Each is within a sphere whose radius is about 0.4 of its atom's shortest bond, so a change in that bond at the face changes the value by that alone.", "The cut breaks 22.8 Ba–O (2.96 to 2.97 Å), 2.8 Sb–O (1.99 Å) and 2.8 Yb–O (2.20 Å) bonds per nm², for the two new faces together.", "The slab's two sides differ, so its energy and stress are their means, and any pair of numbers is in the order of the terminations.", "The slab's atoms weren't shaken in DFT, so any distortion that orders the orbitals at the face may have been missed. In our tests with a U on six faces whose ions have a choice of orbitals, shaking lowered two surface energies, by 12 and 23%.", "The slab is bare and stoichiometric. A learned potential (PET-OMat) chose its cut and starting positions, from which r²SCAN relaxed it, with its middle held. A reconstruction may have been missed.", "The remaining notes are on the crystal's structure and ground state.", "r²SCAN binds trivalent Yb too weakly, by about 0.6 eV for each Yb atom beyond its usual error, and divalent YbCl₂ by 0.4, in our tests against measurement. It also puts Yb's filled 4f levels too high, which narrows the gap of a compound of divalent Yb or closes it.", "Beside the open 4f shell of trivalent Ce, Eu or Yb, the gap in r²SCAN usually opens at the 4f levels, and was 4 to 8 times too narrow in our tests on five oxides.", "With spin–orbit coupling a gap in r²SCAN is usually too narrow, so it needn't be nearer the real one than the gap without.", "r²SCAN can choose the wrong magnetic order, or give one to a crystal that really has none."], "caution": "Some of these results are doubtful; see the notes after them.", "structure": {"cell": {"a": 8.38}, "sites": [["Ba", "8c", 0.25, 0.25, 0.25], ["Yb", "4a", 0, 0, 0], ["Sb", "4b", 0.5, 0.5, 0.5], ["O", "24e", 0.2622, 0, 0]], "relaxed_in": "r²SCAN", "starting_structure": "a measured one from the Crystallography Open Database", "slab": {"atoms": 50, "thickness_A": 20.9, "surface_cell": {"a": 5.92, "b": 5.93, "gamma": 90.0}}}, "values": {"mean_surface_energy_J_per_m2": 1.17, "ionisation_energy_eV": null, "electron_affinity_eV": null, "mean_tensile_surface_stress_averaged_over_directions_N_per_m": 1.7, "outer_atoms_move_out_from_slab_middle_A": [{"O": -0.04, "Yb": 0.01, "Sb": -0.14}, {"O": -0.04}], "moment_within_spheres_of_topmost_atoms_μB": [{"Yb": 0.88}, {"Yb": 0.93}], "their_moment_within_spheres_in_the_crystal_μB": [{"Yb": 0.94}, {"Yb": 0.94}]}, "ground_state": {"method": "r²SCAN", "program": "dft", "energy_above_hull_meV_per_atom": 0, "magnetic_order": "ferromagnetic", "kind_of_order_is_decided_in_this_method": false}, "notes_on_the_results": {"notes": ["Once relaxed, the slab seems to have an electric field inside, which tilts its levels from one face to the other. So its levels are unreliable, and aren't given as values.", "The slab has a gap of at most 0.3 eV. That may be because its faces have states of their own or charge passes between them, but also because its d or f electrons have filled other orbitals than in the crystal, so all its values are doubtful.", "The values leave out spin–orbit coupling, which takes the crystal's gap from 0.78 to 0.63 eV, and can move both band edges.", "The remaining notes are on the crystal's structure and ground state.", "The magnetic order is undecided, since the lowest states are too close to rank with confidence."]}, "run_times": {"this_property": ["The learned potential PET-OMat, first guess at the structure, which DFT may not use (10 atoms): 9 s on 4 vCPUs (AMD EPYC).", "The learned potential PET-OMat, screening and relaxations of candidate slabs, 3 runs (at most 96 atoms): from 91 s (1 face) to 2.5 min (7 faces) on 16 vCPUs (AMD EPYC), summing to 5.6 min.", "r²SCAN single point, 9 runs (spin-polarised): from 84 s (40 atoms, 20 k-points, cell with vacuum) to 12 min (100 atoms, 60 k-points, cell with vacuum) on 16 vCPUs (AMD EPYC), summing to 37 min.", "r²SCAN single point, 2 runs (10 atoms, spin-polarised): 63 s (225 k-points) and 63 s (240 k-points) on 4 vCPUs (AMD EPYC).", "r²SCAN relaxation in a fixed cell, 8 runs (spin-polarised, cell with vacuum): from 59 s (30 atoms, 16 k-points, 5 steps) to 6.2 min (100 atoms, 28 k-points, 4 steps) on 16 vCPUs (AMD EPYC), summing to 23 min.", "r²SCAN single point with band energies, 3 runs (spin-polarised, cell with vacuum): from 3.6 min (60 atoms, 20 k-points, bands at 22 k-points) to 13 min (100 atoms, 60 k-points, bands at 18 k-points) on 16 vCPUs (AMD EPYC), summing to 26 min.", "r²SCAN single point with band energies, 2 runs (10 atoms, bands at 1 k-point, spin-polarised): 13 s (4×4×4 k-mesh) and 16 s (5×5×5 k-mesh) on 4 vCPUs (AMD EPYC).", "HSE06 single point (10 atoms, 4×4×4 k-mesh, spin-polarised): 86 s on 16 vCPUs (AMD EPYC).", "Together these used 25 vCPU-hours.", "These runs were for 3 cuts of its faces together."]}}